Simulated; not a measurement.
{"material": "amorphous Si₅₄Ge₂₂Ti₁₆B₈ oxide", "nominal_atomic_percent": {"B": 2.7, "Ge": 7.43, "O": 66.22, "Si": 18.24, "Ti": 5.41}, "how_its_cells_were_made": "The learned potential PET-MAD-S 1.6 cooled 6 melts of about 99 atoms (starting temperature 4100 to 4500 K) at 110 to 120 K/ps, with its pressure corrected to DFT's, to 45% of their starting temperature, and then to 300 K in a few ps. VASP, in r²SCAN+rVV10 without spin, then relaxed each glass's atoms and volume at 0 K. Springs kept the hot anions from pairing. So fast a quench leaves more disorder than a real glass has, and the composition may really crystallise or unmix.", "cell": "Number 4 of 6. One cell's values scatter about the glass's.", "atoms_in_the_cell": {"B": 2, "Ge": 7, "O": 65, "Si": 18, "Ti": 6}, "structure": {"method": "A learned potential's quench, last relaxed in r²SCAN+rVV10 by our DFT code.", "cubic_cell_side_angstrom": 11.526, "positions_angstrom": {"B": [[10.49, 8.68, 4.76], [1.45, 5.16, 2.57]], "Ge": [[9.78, 1.45, 9.41], [3.61, 7.5, 4.13], [7.34, 2.01, 11.46], [6.36, 3.94, 7.19], [5.27, 9.06, 7.88], [2.86, 3.59, 9.4], [8.13, 8.21, 9.86]], "O": [[2.0, 3.54, 5.48], [5.46, 4.05, 5.69], [8.05, 4.22, 6.85], [2.89, 8.76, 5.07], [0.32, 1.14, 6.05], [6.69, 3.6, 11.41], [2.61, 4.49, 2.81], [8.21, 9.09, 8.34], [0.52, 6.39, 10.52], [9.86, 9.15, 3.66], [5.26, 8.07, 3.98], [0.57, 5.67, 6.19], [7.52, 4.0, 4.06], [10.22, 9.17, 6.07], [10.65, 10.46, 8.13], [2.06, 11.34, 10.6], [0.69, 9.19, 11.1], [11.45, 7.73, 4.67], [6.32, 2.31, 7.87], [3.24, 1.04, 4.73], [1.08, 5.54, 1.32], [6.8, 6.25, 5.04], [5.23, 8.03, 1.01], [1.11, 11.04, 1.5], [2.21, 4.49, 10.71], [3.65, 9.52, 7.55], [2.56, 7.11, 7.17], [5.29, 7.83, 9.12], [7.31, 1.38, 1.54], [6.36, 0.94, 10.46], [7.56, 6.61, 9.5], [7.62, 8.8, 4.73], [4.36, 4.16, 0.96], [1.35, 1.89, 0.48], [5.22, 5.2, 3.21], [4.48, 3.23, 10.0], [9.95, 2.76, 5.31], [8.91, 2.23, 10.7], [7.95, 10.93, 3.15], [11.26, 7.95, 8.32], [9.82, 5.71, 4.87], [5.55, 0.44, 3.41], [7.11, 9.06, 10.98], [3.33, 6.0, 4.94], [0.58, 5.42, 3.57], [2.93, 4.41, 7.9], [9.62, 8.06, 10.7], [8.48, 0.3, 8.82], [3.08, 9.46, 0.65], [1.25, 9.52, 6.82], [11.21, 0.87, 10.18], [2.95, 6.91, 0.01], [6.1, 10.53, 1.31], [4.56, 2.78, 3.22], [9.23, 0.37, 6.25], [7.67, 8.57, 2.06], [5.75, 5.28, 8.1], [10.19, 2.21, 7.91], [5.96, 8.18, 6.58], [1.05, 1.74, 3.17], [1.89, 2.14, 9.35], [5.34, 5.69, 10.62], [6.01, 10.66, 8.09], [3.04, 7.51, 2.49], [3.27, 0.86, 2.07]], "Si": [[11.34, 9.19, 7.33], [3.6, 7.98, 1.04], [11.38, 6.1, 4.82], [2.6, 8.63, 6.67], [10.34, 1.59, 6.38], [8.28, 9.36, 3.35], [5.2, 4.17, 11.12], [6.52, 9.0, 0.96], [4.13, 1.24, 3.39], [1.74, 5.84, 11.41], [6.19, 4.85, 4.46], [1.65, 1.03, 1.85], [6.4, 7.82, 5.09], [1.25, 1.23, 10.52], [4.15, 4.17, 2.54], [6.71, 0.09, 2.35], [5.97, 6.35, 9.29], [1.73, 10.23, 0.22]], "Ti": [[6.59, 0.73, 8.72], [8.88, 4.2, 5.24], [9.02, 10.5, 7.43], [11.32, 7.95, 10.15], [1.62, 1.94, 4.95], [2.35, 5.34, 6.39]]}}, "density": {"method": "The volume that VASP's r²SCAN+rVV10 gave after the learned potential's quench.", "known_error": "It was 4% from the measured density (root mean square) in 45 oxide glasses and dense films.", "g_per_cm3": 2.56}, "thermal_conductivity": {"method": "Calculated by the harmonic theory of Allen and Feldman, in r²SCAN+rVV10 without spin, by our plane-wave PAW DFT code. That relaxed the cell's atoms again at its volume, to 0.003 eV/Å, and found its force constants by perturbation theory, at 500 eV and Γ. They were interpolated to 4×4×4 wavevectors, with the long-ranged forces of the Born charges. A mode's diffusivity sums its couplings to the others by the heat flux, and we gave that sum's delta function a Gaussian's standard deviation of 1.4 meV, which is four spacings of the lower half of the modes. The modes have Bose–Einstein statistics, and the structure is frozen at every temperature. Anharmonicity, the long free paths of sound waves, any electrons' heat and a film's interfaces are left out.", "known_error": "It usually reads low, and it failed its check on films. For about 55 bulk oxide glasses at room temperature, it gave a median 0.8 of the measured value, and 0.65 to 1.1 for eight in ten. About a quarter of those were measured as diffusivities, which we multiplied by our own heat capacities. For 19 oxide and nitride films the median was 0.8 too, but that range was 0.5 to 1.6, and it predicted the changes between one laboratory's films no better than assuming none. In–Zn and In–Ga–Zn oxides read 0.45 to 0.75, and no oxide of Hf or Zr could be checked. Other temperatures are nearly unchecked, and the cold values can be much lower still, as Si₃N₄'s was at 100 K.", "cautions": ["Some of these results are doubtful; see the notes after them."], "at_300_k_w_per_m_k": 0.69, "along_x_y_and_z_at_300_k_w_per_m_k": [0.701, 0.706, 0.664], "by_temperature_w_per_m_k": {"100 K": 0.399, "150 K": 0.518, "200 K": 0.595, "250 K": 0.649, "300 K": 0.69, "400 K": 0.748, "500 K": 0.784, "600 K": 0.808}, "notes_on_the_results": {"cautions": ["In this cell, some interpolated modes away from Γ are imaginary, and are left out."]}}, "dielectric_response": {"method": "Perturbation theory in r²SCAN+rVV10 by our DFT code, on a shifted 2×2×2 mesh, with the ions' part from the harmonic modes at Γ. One soft mode can dominate that part in a cell.", "known_error": "These weren't themselves checked against measurements. In 356 oxide cells both constants were a median 2% above those of a method in VASP, whose static constant erred by about 25% against measured oxides. That one was 1.6 to 1.8 times too high for five of nine films with much La or Zr, and only 0.4 to 0.6 of the four highest measured constants, those of Nb₂O₅, SrTa₂O₆, LaLuO₃ and a bismuth borate.", "electronic_dielectric_constant": 2.48, "static_dielectric_constant": 5.19, "mean_born_charges_e": {"B": 2.49, "Ge": 3.43, "O": -1.73, "Si": 3.36, "Ti": 3.86}}, "run_times": ["r²SCAN+rVV10 relaxation, perturbation theory with a field and Allen–Feldman sums in our DFT code (98 atoms): 576 s on 16 vCPUs (AMD EPYC)."]}